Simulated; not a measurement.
{"formula": "Na2MnOsO6", "space_group": "I4/m", "property": "plasma frequency and Fermi velocity", "method": {"name": "r²SCAN+U (U = 1.7 eV on Mn)", "program": "The DFT code and BoltzTraP2 26.3.1", "known_error": "In our tests on 28 metals, its plasma frequencies missed the measured ones by 13% in the median and were mostly too high, most of all in the magnets Fe and FeSn, at 1.7 and 2.6 times the measured."}, "notes": ["BoltzTraP2 interpolated the bands from 270 irreducible k-points. The sums over the Fermi surface are at 300 K, without spin–orbit coupling. The plasma frequency is Drude's, unscreened. All electrons are taken to have one mean free path λ, which isn't calculated. Correlations that make electrons heavier are left out.", "These figures depend on the U, and this method can leave a real Mott insulator metallic.", "These are the figures of the magnetic order that is given, and can change much with that order.", "The remaining notes are on the crystal's structure and ground state.", "r²SCAN+U can choose the wrong magnetic order, or give one to a crystal that really has none."], "caution": "The crystal's structure or ground state is in some doubt; see the notes after the results.", "values": {"plasma_frequency_eV": 2.94, "rms_fermi_velocity_1e5_m_per_s": 3.82, "resistivity_times_mean_free_path_1e-16_ohm_m2": 23.0, "lowest_plasma_frequency_eV": 2.39, "highest_plasma_frequency_eV": 3.17, "resistivity_times_mean_free_path_along_best_axis_1e-16_ohm_m2": 20.6, "resistivity_times_mean_free_path_along_worst_axis_1e-16_ohm_m2": 30.0, "spin_polarisation_of_current_percent": -34}, "structure": {"cell": {"a": 5.202, "c": 8.065}, "sites": [["Na", "4d", 0, 0.5, 0.25], ["Mn", "2a", 0, 0, 0], ["Os", "2b", 0, 0, 0.5], ["O", "4e", 0, 0, 0.2704], ["O", "8h", 0.1895, 0.3147, 0]], "relaxed_in": "r²SCAN+U (U = 1.7 eV on Mn)", "starting_structure": "a calculated one from the Open Quantum Materials Database"}, "ground_state": {"method": "r²SCAN+U", "program": "dft", "energy_above_hull_meV_per_atom": 52, "magnetic_order": "ferromagnetic"}, "notes_on_the_results": {"notes": ["The plasma frequency is 3.17 eV in the ab plane and 2.39 along c, with a root mean square of 2.94.", "The resistivity times λ is 20.6 × 10⁻¹⁶ Ω m² in the ab plane and 30.0 along c, with a harmonic mean of 23.0.", "The mean plasma frequency is 1.68 eV for the majority spin and 2.40 eV for the minority spin, which add in squares. In these sums the two spins have 0.04 and 0.21 states per eV and atom, with root-mean-square velocities of 5.40 and 3.43 × 10⁵ m/s. With one relaxation time, the current's spin polarisation is 34%, in favour of the minority spin.", "The remaining notes are on the crystal's structure and ground state.", "The crystal comes out as a metal with its U, which suits insulators: a U favours moments, and an order of charges or orbitals that would open a gap can be missed."]}, "run_times": {"this_property": ["r²SCAN+U single point with band energies, 3 runs (10 atoms, 864 k-points, spin-polarised): from 13 s (bands at 320 k-points) to 25 s (bands at 270 k-points) on 16 vCPUs, summing to 52 s.", "BoltzTraP2, band interpolation and Boltzmann transport, 2 runs (10 atoms, 5 bands): 3 s (105 irreducible k-points) and 5 s (270 irreducible k-points) on 4 vCPUs (AMD EPYC).", "Together these used 14 vCPU-minutes."]}}